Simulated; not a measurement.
{"formula": "Ag2Ni3(HPO4)(PO4)2", "space_group": "Ima2", "property": "relaxed structure and formation energy", "method": {"name": "r²SCAN+U (U = 2.4 eV on Ni)", "program": "dft", "known_error": "On oxides and halides with a U in our tests, it missed measured formation enthalpies by 0.03 eV per atom and volumes by 1% on average. Its competing phases and elements may have used any of our builds. Put on one zero, their energies agreed within 0.13 meV per atom in nine of ten, but about one magnetic run in fifty ended in another state."}, "notes": ["A learned potential took the relaxation's first steps, and DFT finished it. No distortion of lower symmetry was looked for, except any that an order of spins or orbitals brings, so the crystal may be unstable against one.", "The hull is built from a list of measured and predicted phases of these elements, in the same method. Most of those were relaxed by a learned potential and then loosely by DFT, which in a few left the potential's cell as it was.", "The energies of the metals with a U, and of O₂, F₂ and Cl₂, each have a shift that is fitted to measured formation enthalpies.", "A label such as Ag1 counts that element's sites, in the structure's order.", "Our list of phases has no other structure of this formula, so none was compared.", "In our tests on oxides of divalent Mn or Ni, the gap in r²SCAN with a U was mostly too narrow, by up to 1.8 eV.", "r²SCAN+U can choose the wrong magnetic order, or give one to a crystal that really has none."], "caution": "Some of these results are doubtful; see the notes after them.", "values": {"formation_energy_eV_per_atom": -1.751, "energy_above_hull_meV_per_atom": 42, "band_gap_eV": 2.37, "gap_is_direct": false, "least_direct_gap_eV": 2.39, "density_g_per_cm3": 4.92, "volume_Å3_per_atom": 10.89, "magnetic_order": "antiferromagnetic", "kind_of_order_is_decided_in_this_method": false, "net_moment_μB_per_formula_unit": 0.0, "dimensions_of_bonding": 3, "is_polar": true, "nearest_neighbours_Å": {"H–O": 1.01, "P–O": 1.5, "Ni–O": 2.01, "Ag–O": 2.38}, "neighbours": {"Ag1": "8 O (4 at 2.38, 2 at 2.92 and 2 at 2.99 Å) [2 more O at 3.52 Å]", "Ag2": "7 O at 2.55 to 2.78 Å [1 more O at 3.08 Å]", "Ni1": "6 O (2 at 2.02, 2 at 2.03 and 2 at 2.10 Å) [NiO₆ octahedron, angles 81 to 98°]", "Ni2": "6 O at 2.01 to 2.18 Å [NiO₆ octahedron, angles 72 to 104°]", "H": "1 O at 1.01 Å, facing 2 O at 1.91 Å (O–H···O 126°)", "P1 and P2": "4 O at 1.50 to 1.68 Å", "O1": "1 H at 1.01 Å, 1 P at 1.68 Å and 2 Ni at 2.13 Å", "O2, O3 and O4": "1 P at 1.54 to 1.58 Å, 2 Ni at 2.01 to 2.18 Å and 1 Ag at 2.38 to 2.55 Å", "O5 and O6": "1 P at 1.52 to 1.53 Å, 1 Ni at 2.04 to 2.09 Å (P–O–Ni 135 to 137°) and 2 Ag at 2.71 to 2.99 Å", "O7": "1 P at 1.50 Å, 1 Ni at 2.10 Å (P–O–Ni 136°) and 1 Ag at 2.60 Å"}, "shortest_distances_of_other_pairs_Å": {"Ag–P": 3.08, "Ni–Ni": 3.23, "Ag–Ni": 3.26, "Ag–Ag": 3.37}, "lowest_mixture_of_other_formulas": [{"formula": "AgNi3(HPO4)2(PO4)", "space_group": "C2/c", "share_of_atoms": 0.5, "formation_energy_eV_per_atom": -1.852, "structure_is_from": "the Materials Project"}, {"formula": "Ni3(PO4)2", "space_group": "P2_1/c", "share_of_atoms": 0.309, "formation_energy_eV_per_atom": -1.996, "structure_is_from": "the Materials Project"}, {"formula": "Ag3PO4", "space_group": "C2/c", "share_of_atoms": 0.191, "formation_energy_eV_per_atom": -1.308, "structure_is_by_analogy": true}], "energy_above_that_mixture_meV_per_atom": 42}, "measured": ["Measured: volume 10.77 Å³/atom (296 K, diffraction)."], "structure": {"cell": {"a": 13.283, "b": 6.511, "c": 10.575}, "sites": [["Ag", "4a", 0, 0, 0], ["Ag", "4b", 0.25, 0.0903, 0.0019], ["Ni", "4a", 0, 0, 0.4997], ["Ni", "8c", 0.1282, 0.7471, 0.7566], ["H", "4b", 0.25, 0.5406, 0.1878], ["P", "4b", 0.25, 0.5626, 0.9902], ["P", "8c", 0.0741, 0.2472, 0.2482], ["O", "4b", 0.25, 0.6694, 0.1352], ["O", "4b", 0.25, 0.7404, 0.8942], ["O", "8c", 0.0025, 0.7129, 0.8608], ["O", "8c", 0.005, 0.713, 0.1395], ["O", "8c", 0.1361, 0.0584, 0.2136], ["O", "8c", 0.1383, 0.0654, 0.78], ["O", "8c", 0.1548, 0.0617, 0.4907]], "relaxed_in": "r²SCAN+U (U = 2.4 eV on Ni)", "before_relaxation": {"source": "a calculated one from the Open Quantum Materials Database", "space_group": "Ima2", "cell": {"a": 13.081, "b": 6.507, "c": 10.542}, "sites": [["Ag", "4a", 0, 0, 0], ["Ag", "4b", 0.25, 0.0866, 0.0066], ["Ni", "4a", 0, 0, 0.5005], ["Ni", "8c", 0.1293, 0.7466, 0.7574], ["H", "4b", 0.25, 0.5351, 0.1916], ["P", "4b", 0.25, 0.5613, 0.9917], ["P", "8c", 0.075, 0.2468, 0.2487], ["O", "4b", 0.25, 0.6675, 0.1374], ["O", "4b", 0.25, 0.7407, 0.895], ["O", "8c", 0.0035, 0.7118, 0.8619], ["O", "8c", 0.0062, 0.7124, 0.1394], ["O", "8c", 0.1386, 0.0571, 0.2133], ["O", "8c", 0.1404, 0.0649, 0.7813], ["O", "8c", 0.1534, 0.0645, 0.4917]]}}, "notes_on_the_results": {"notes": ["Through its 8 O, Ag1 shares edges with 2 Ag, 6 Ni and 4 P. Through its 7 O, Ag2 shares edges with 2 Ag, 2 Ni and 1 P, and corners with 4 Ni and 5 P. Through its 6 O, Ni1 shares edges with 2 Ag, and corners with 2 Ag, 4 Ni (Ni–O–Ni 119 to 123°) and 6 P. Through its 6 O, Ni2 shares edges with 3 Ag, 1 Ni and 1 P, and corners with 1 Ag, 2 Ni (Ni–O–Ni 119 to 123°) and 4 P. Through its 4 O, P1 shares an edge with 1 Ag, and corners with 1 Ag and 6 Ni. Through its 4 O, P2 shares edges with 2 Ag and 1 Ni, and corners with 2 Ag and 4 Ni.", "The formation energy is relative to fcc Ag, Ni's fitted energy, H₂ molecules, black P (measured enthalpies usually start from red P or else from white P, which lies higher) and O₂'s fitted energy.", "The Ag₃PO₄ in the mixture lies 12 meV per atom below a measured form, which is in space group P-43n (COD 1007043).", "The magnetic order is undecided, since the lowest states are too close to rank with confidence.", "Occupations of the d shells' natural orbitals, out of 1 for each spin, with U = 2.4 eV on Ni: Ni1, majority 1.00 × 3, 0.99 × 2 and minority 1.00 × 3, 0.13, 0.11; Ni2, majority 1.00 × 5 and minority 1.00 × 3, 0.14, 0.12.", "The band gap is indirect, from the zone-boundary point k = (1, 0, 0) to Γ. The least direct gap lies at Γ. Here k is in the reciprocal axes of the conventional cell."]}, "run_times": {"relaxation_and_ground_state": ["The learned potential PET-OMat, first guess at the structure, which DFT may not use (42 atoms): 11 s on 4 vCPUs (Intel Xeon).", "r²SCAN+U single point, 26 runs (spin-polarised): from 13 s (42 atoms, 24 k-points, light settings) to 1.8 min (42 atoms, 96 k-points) on 16 vCPUs (AMD EPYC), summing to 15 min.", "r²SCAN+U single point (42 atoms, 24 k-points, light settings): 33 s on 4 vCPUs (AMD EPYC).", "r²SCAN+U relaxation (42 atoms, 24 k-points, spin-polarised, 6 steps): 39 s on 16 vCPUs (AMD EPYC).", "r²SCAN+U single point with band energies, 2 runs (42 atoms, 96 k-points, spin-polarised): 92 s (bands at 10 k-points) and 2.3 min (bands at 62 k-points) on 16 vCPUs (AMD EPYC).", "Together these used 5.1 vCPU-hours."]}}